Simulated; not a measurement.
{"formula": "MoTe2", "space_group": "P6_3/mmc", "property": "point defect", "of": {"defect": "Nb on Mo's site"}, "method": {"name": "DD-RSH-CAM supercell at one k-point, with the atoms relaxed from where r²SCAN+rVV10 left them after a search in PBEsol, and corrected for its size, with r²SCAN+rVV10's changes of energy in a larger supercell of 114 atoms", "program": "VASP 6.6.1, with our DFT code for the band gap and the permittivities, and pydefect 0.10.1 for the correction", "known_error": "Four deep acceptors' levels were 0.4 to 1.2 eV deeper than measured; those tests had no larger supercell and no relaxation in the hybrid."}, "notes": ["Charges from +1 to −1 were calculated, in a supercell of 54 atoms whose images lie 10.6 Å apart. There, at one mean-value k-point, away from Γ, VASP relaxed nine defect structures with PBEsol, and then, with r²SCAN+rVV10, the best at each charge that the defect held. A relaxation stops, often at its first step in the second functional, once it is predicted to gain under 4 meV more in the first or 8 meV in the second, and that gain is counted. One that runs out of steps may have up to 50 meV left. The size correction (after Kumagai and Oba) uses a static permittivity of 9 to 20 by axis.", "Where Nb has a partly filled d or f shell, its levels are less sure, since its starting structures and spins are r²SCAN's, and a hybrid too can misplace such a shell.", "Only the nearest neighbours are listed, so longer bonds may be left out.", "The remaining notes are on the crystal's structure and ground state.", "Without spin–orbit coupling, a narrow gap in r²SCAN+rVV10 of a compound of Sb, Te, Hg or Tl can be too wide as well as too narrow."], "caution": "Some of these results are doubtful; see the notes after them.", "structure": {"cell": {"a": 3.542, "c": 14.18}, "sites": [["Mo", "2c", "1/3", "2/3", 0.25], ["Te", "4f", "1/3", "2/3", 0.6234]], "relaxed_in": "r²SCAN+rVV10", "starting_structure": "a measured one from the Crystallography Open Database"}, "values": {"host_band_gap_eV": 1.14, "stable_charges": [0, -1], "transition_levels": [{"charges": "0/-1", "above_valence_band_eV": null, "below_conduction_band_eV": null}]}, "ground_state": {"method": "r²SCAN+rVV10", "program": "our DFT code", "energy_above_hull_meV_per_atom": 0, "magnetic_order": "none"}, "notes_on_the_results": {"notes": ["VASP then relaxed the perfect cell and two of the defect's structures in DD-RSH-CAM, on the same lattice but without dispersion forces. The perfect cell's atoms moved by up to 0.02 Å, which gained 0.12 eV, and the defect's structures were given the same moves beforehand. The valence-band top is the perfect cell's highest level, moved by r²SCAN's step from its k-point to the true top. The gap of 1.14 eV is DD-RSH-CAM's by our DFT code on r²SCAN's structure, plus the 0.01 eV by which relaxing widened it at the cell's k-point. These values leave out spin–orbit coupling, which narrows the ground state's gap by 0.02 eV. DD-RSH-CAM's share of exact exchange falls from 100% at short range to 6% at long range, which is the inverse of the crystal's electronic permittivity, and is half way between at 0.4 Å. Where a band edge is made of d levels whose shell isn't full, DD-RSH-CAM's gap can be far too wide: by 1 to 3 eV in the monoxides from MnO to NiO (Liu et al., 2020, J. Phys.: Condens. Matter 32, 015502). In our tests it is 0.7 eV too wide in TiO₂, whose shell is empty, and in LiCoO₂, whose cobalt has no moment, it is 6.5 eV where HSE06 gives 4.2.", "A carrier is widely spread in the hybrid. In so small a cell its exchange with itself and the size correction then make its level too deep, so that isn't settled. In our tests such acceptors came out 0.15 to 0.35 eV deeper than measured.", "With r²SCAN+rVV10, VASP also relaxed the states that are stable or nearly so in a larger supercell, of 114 atoms whose images lie 15.4 Å apart, and corrected them likewise. That changed their energies by −0.03 eV at 0 and −0.06 eV at −1. DD-RSH-CAM wasn't run in that cell, and its energies at those charges are given the same changes.", "As the Fermi level rises through the gap, the defect's charge goes from 0 to −1. (0/−1) isn't settled, and came out 0.21 eV above the valence-band top and 0.93 eV below the conduction-band bottom. No positive state was found to be stable in the gap.", "Counting from the valence-band top, the study from r²SCAN+rVV10's energies, in HSE06's gap of 1.2 eV, has (0/−1) shallow, about 0.076 eV from the valence-band top by a hydrogen-like model.", "At a charge of 0, with one unpaired electron and 67% of the atoms' spin on six Mo, it has 6 Te at 2.76 Å, where Mo had 6 Te at 2.71 Å. At a charge of −1, it has 6 Te at 2.76 Å, where Mo had 6 Te at 2.71 Å.", "The defect's own relaxation in DD-RSH-CAM gained 0.00 eV at 0 and 0.00 eV at −1. At a charge of 0 a carrier has a wide orbital, which in so small a cell gains up to 0.11 eV too much by exchange with itself, so it may be bound that much less.", "The following capture's numbers are only for information, and aren't settled, since its level isn't. At a charge of 0 the defect can capture an electron from the conduction-band bottom, which frees 0.93 eV. The atoms then move, by 0.0 amu^½ Å in mass-weighted distance, and give 0.01 eV to phonons, so the emission peaks at 0.92 eV. They relax too little within the cell for the phonons' energy to be told from noise, but by a classical estimate the band is 0.05 eV wide at half its height at 300 K. The two states' parabolas cross 21.3 eV up, which is the classical barrier to capture without light. Any error in DD-RSH-CAM's gap passes into these energies."]}, "run_times": {"this_property": ["Our DFT code, r²SCAN DFPT permittivity and Born charges with their ground state (6 atoms, 243 k-points, 243-point k-mesh for the density and further k-points of its own for the field's response): 26 s on 4 vCPUs (Intel Xeon 6975P-C).", "Our DFT code, RPA@r²SCAN dielectric matrix at one q-point with its ground state (6 atoms, 9 k-points, 643 empty bands, 150 eV screening cutoff): 11 s on 16 vCPUs (AMD EPYC).", "Our DFT code, DD-RSH-CAM single point, 2 runs (6 atoms, 128 k-points): 24 s each on 16 vCPUs.", "Our DFT code, DD-RSH-CAM's screened stand-in single point with band energies (6 atoms, 128 k-points, bands at 3 k-points): 55 s on 16 vCPUs (AMD EPYC).", "Our DFT code, r²SCAN single point, 2 runs (6 atoms): 9 s (363 k-points) and 11 s (98 k-points) on 4 vCPUs.", "Our DFT code, r²SCAN single point with band energies, 3 runs (6 atoms): from 5 s (243 k-points, bands at 14 k-points) to 10 s (243 k-points, bands at 91 k-points) on 4 vCPUs, summing to 21 s.", "Our DFT code, HSE06 single point with band energies (6 atoms, 128 k-points, bands at 3 k-points): 39 s on 16 vCPUs (AMD EPYC).", "Our DFT code, HSE06 single point (6 atoms, 128 k-points): 21 s on 16 vCPUs (AMD EPYC).", "Our DFT code, r²SCAN DFPT Γ-point phonons, permittivity and Born charges with their ground state (6 atoms, 243 k-points, 243-point k-mesh for the density and further k-points of its own for the field's response): 24 s on 16 vCPUs (AMD EPYC).", "pydefect, finite-size charge corrections, 11 runs: 2 to 4 s each on 4 vCPUs, summing to 26 s.", "Its runs, timed or not, include those on the perfect crystal, and the semilocal search for the defect's structures."]}}